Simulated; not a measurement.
{"property": "core-level binding energies and their shifts (XPS)", "surface": "dried amorphous SiO₂, with strained, exposed Si and 1.4 free OH per nm²", "species": "IMe (1,3-dimethylimidazol-2-ylidene), adsorbed whole. 1 of its C is bonded to 1 Si of the surface.", "structure_from": "r²SCAN+rVV10 in our DFT code relaxed it, after a search with a learned potential. It's the lowest structure found in which the adsorbate stays whole, and its reactions, which may lead lower, weren't searched for.", "series": ["Core levels after adsorption of IMe on amorphous SiO₂, changing how the surface is ended"], "slab": "The slab was cut from a glass that the learned potential PET-MAD-S 1.6 quenched from the melt, and that r²SCAN+rVV10 relaxed to zero stress. Its lower part is held, and the cut bonds there are capped with H or OH. That potential chose which silanols to condense, and annealed the top, and r²SCAN+rVV10 then chose among several forms. Here its cell has 58 O, 29 Si, 16 H, 5 C and 2 N in all, on 1.45 nm², which makes 0.69 of the added species per nm². This is one patch of 1.5 nm² of one glass, whose sites differ from each other and from other patches'. It has strained small rings, and hollows about 5 Å deep. Its two silanols are a vicinal pair, with no hydrogen bond. One top Si is strongly flattened, and may be unusually reactive. The clean face is metastable, as a rearranged form of a slab of 95 atoms lies about 2.4 eV lower in r²SCAN+rVV10.", "definition": "A binding energy is the energy that takes one electron out of that atom's core shell, with the other electrons relaxed and the nuclei held, as in the main line of an X-ray photoelectron spectrum (XPS). It counts from the clean face's vacuum level, with the substrate's own lines held where they are on the clean face, as spectra are aligned in practice. A measured spectrum counts from the sample's Fermi level, and so lies several eV lower, so it's the distances between the lines here, the substrate's included, that compare with one. A shift is this line less the other, so that a positive one is a higher binding energy. Its initial-state part is the change in the depth of the shell's Kohn–Sham level without a hole, and its final-state part is the rest, which is negative where the hole is better screened. Satellites, multiplets and vibrations are left out.", "method": "Plane-wave PAW DFT in VASP 6.6.1, in r²SCAN, HSE06 and PBEsol, all on that one structure, with a cutoff of 450 eV, real-space projectors, Gaussian smearing of 0.05 eV, the Γ point, and the Coulomb kernel cut off across the vacuum. The PAW files are O, Si_GW, H, C and N_GW. Each energy is the difference of two self-consistent total energies, with and without the hole (ΔSCF). The hole is spherical and has no spin, and the rest of the core is frozen. The runs have no spin. The electron leaves the slab. Our own classical correction turns the thin slab, with a hole in every cell, into a thick solid with one hole. It treats the hole as a charge in a layered dielectric (after Komsa and Pasquarello, Phys. Rev. Lett. 110, 095505, 2013), whose permittivity is the slab's own answer to a field in r²SCAN. With a hole the bands' fillings are held, with few or no empty bands, so VASP's warnings of too few bands and of their order are expected. The energy is minimised until a step gains under 3 meV, or for at most 16 steps (twice, if those still gain over 30), in PBEsol from the ground state's orbitals, and then in each other functional from the last one's. That aims at the state which grows out of the ground state, though where the hole pulls an empty level down, electrons can drift into it. Charges are Bader's, from critic2, and count the hole's own. They're only a rough guide to a shift, since a hole makes its atom's basin swell, and the border between two atoms of one element moves easily. So a species' gain of Bader electrons overstates what the hole draws from the slab, most of all where its atom is bonded to the surface. A bond here is a distance within about 0.4 Å of the sum of two covalent radii.", "scale": "The calculation gives only differences, so each functional is made to match one measured line of each element, which no shift depends on: C 1s at 290.84 eV in CH4 gas (as given by Wang and Chong, 2025); N 1s at 405.52 eV in NH3 gas (as given by Jana and Herbert, 2023); Si 2p3/2 at 107.1 eV in SiH4 gas (our estimate from the 107.3 eV that Ozaki et al., 2016 give for Si 2p, which we take for the doublet's centre); O 1s at 539.9 eV in H2O gas (as given by Ozaki et al., 2016).", "known_errors": "Our lab check was on OH, water and small molecules on oxides, half of them on TiO₂. r²SCAN missed 14 measured shifts between two lines of one element in one sample by 0.30 eV on average, or 11% of their mean size (HSE06 by 0.31 eV and PBEsol by 0.29 eV), and by 1.1 at most, and had the right sign in 14 of the 14 of 0.2 eV or more. It missed 4 distances between lines of unlike elements by 0.34 eV on average, or 0.16% (HSE06 by 0.26 eV and PBEsol by 0.53 eV), and by 0.5 at most. That met our own marks. It had no case like this one, with such a species on this sort of substrate, so these values' errors may be larger. On the molecules by which we chose the PAW files, r²SCAN's shifts differed on average from those of all-electron PySCF, whose whole core relaxes, by 0.05 eV for C (1%; 10 molecules; 0.03 eV in the final-state part alone), 0.04 eV for N (1%; 8 molecules; 0.02 eV in the final-state part alone), 0.18 eV for Si (7%; 6 molecules; 0.11 eV in the final-state part alone) and 0.03 eV for O (2%; 8 molecules; 0.05 eV in the final-state part alone). In tests on a few insulators and semiconductors, a line moved by 0.03 eV on average and 0.16 at most with the holes twice as far apart, at the same coverage (21 holes, in PBEsol); by 0.03 eV on average and 0.10 at most with a thicker slab (9 holes, in PBEsol); by 0.01 eV on average and 0.08 at most with a finer k-mesh (15 holes, in PBEsol); by 0.03 eV on average and 0.13 at most with a cutoff of 600 eV and exact projectors (9 holes, in r²SCAN). Between our thin slabs of one compound, the distance of the substrate's own lines from each other varies by up to about 0.4 eV (0.7 in SrTiO₃). No shift of a surface species from a free molecule was checked against measurements, and such a one also has the error of the face's vacuum level. The lines are for this coverage, and include the field of the species in the other cells. In three PBEsol tests outside metals, a quarter of the coverage moved a line by 0.14 to 0.37 eV, or 14 to 27% of the species' change to the vacuum level. A line also depends on its structure: bonds 0.02 Å shorter moved one molecule's Hf 4f by 0.22 eV.", "substrate": {"about": "Its own lines are of a hole on one atom near the clean slab's middle, which is only 5 Å under its outermost atoms, moved by their initial-state shifts to the mean of that element's atoms there.", "binding_energy_eV": {"Si 2p3/2": {"r²SCAN": 108.81, "HSE06": 108.85, "PBEsol": 108.57}, "O 1s": {"r²SCAN": 538.17, "HSE06": 538.16, "PBEsol": 538.18}}, "standard_deviation_of_those_atoms'_levels_in_r²SCAN_eV": {"Si": 0.18, "O": 0.16}, "electronic_permittivity_in_the_slab's_middle_in_r²SCAN": 2.3, "change_of_the_vacuum_level_from_the_clean_face's_in_r²SCAN_eV": -1.49}, "lines": [{"line": "C 1s", "atom": "C1", "which_is": "C in IMe, bonded to 2 N, and to Si of the surface", "atoms_like_it_with_itself": 1, "bond_lengths_ang": {"N": [1.35, 1.35], "surface Si": [1.91]}, "height_over_the_clean_face's_outermost_heavy_atom_ang": 0.3, "binding_energy_eV": {"r²SCAN": 292.37, "HSE06": 292.58, "PBEsol": 292.41}, "shifts": [{"from": "free IMe's C bonded to 2 N", "eV": {"r²SCAN": 2.32, "HSE06": 2.34, "PBEsol": 2.23}, "initial-state_part_in_r²SCAN_eV": 3.13, "final-state_part_in_r²SCAN_eV": -0.81}], "in_r²SCAN": {"bader_charge_without_and_with_the_hole_e": [0.61, -0.24], "species'_gain_of_bader_electrons_with_the_hole": 0.16, "correction_for_the_hole's_images_already_included_eV": 2.41}}, {"line": "N 1s", "atom": "N2", "which_is": "N in IMe, bonded to 3 C", "atoms_like_it_with_itself": 2, "bond_lengths_ang": {"C": [1.35, 1.37, 1.46]}, "height_over_the_clean_face's_outermost_heavy_atom_ang": 1.0, "binding_energy_eV": {"r²SCAN": 407.46, "HSE06": 407.58, "PBEsol": 407.52}, "shifts": [{"from": "free IMe's N bonded to 3 C", "eV": {"r²SCAN": 1.66, "HSE06": 1.74, "PBEsol": 1.56}, "initial-state_part_in_r²SCAN_eV": 2.45, "final-state_part_in_r²SCAN_eV": -0.79}], "in_r²SCAN": {"bader_charge_without_and_with_the_hole_e": [-1.33, -1.21], "species'_gain_of_bader_electrons_with_the_hole": 0.14, "correction_for_the_hole's_images_already_included_eV": 2.42}}, {"line": "C 1s", "atom": "C3", "which_is": "C in IMe, bonded to 3 H and N", "atoms_like_it_with_itself": 2, "bond_lengths_ang": {"H": [1.08, 1.09, 1.09], "N": [1.46]}, "height_over_the_clean_face's_outermost_heavy_atom_ang": 0.6, "binding_energy_eV": {"r²SCAN": 292.31, "HSE06": 292.36, "PBEsol": 292.23}, "shifts": [{"from": "free IMe's C bonded to 3 H and N", "eV": {"r²SCAN": 0.56, "HSE06": 0.59, "PBEsol": 0.5}, "initial-state_part_in_r²SCAN_eV": 1.32, "final-state_part_in_r²SCAN_eV": -0.76}], "in_r²SCAN": {"bader_charge_without_and_with_the_hole_e": [0.38, -0.72], "species'_gain_of_bader_electrons_with_the_hole": 0.09, "range_of_the_like_atoms'_initial-state_shifts_from_this_one_eV": [0.0, 0.09], "correction_for_the_hole's_images_already_included_eV": 2.39}}, {"line": "C 1s", "atom": "C4", "which_is": "C in IMe, bonded to H, C and N", "atoms_like_it_with_itself": 2, "bond_lengths_ang": {"H": [1.08], "C": [1.36], "N": [1.37]}, "height_over_the_clean_face's_outermost_heavy_atom_ang": 2.2, "binding_energy_eV": {"r²SCAN": 292.35, "HSE06": 292.45, "PBEsol": 292.36}, "shifts": [{"from": "free IMe's C bonded to H, C and N", "eV": {"r²SCAN": 1.47, "HSE06": 1.5, "PBEsol": 1.39}, "initial-state_part_in_r²SCAN_eV": 2.11, "final-state_part_in_r²SCAN_eV": -0.64}], "in_r²SCAN": {"bader_charge_without_and_with_the_hole_e": [0.39, -0.76], "species'_gain_of_bader_electrons_with_the_hole": 0.12, "correction_for_the_hole's_images_already_included_eV": 2.49}}, {"line": "Si 2p3/2", "atom": "Si5", "which_is": "surface Si bonded to 4 O, and to C of the species", "atoms_like_it_with_itself": 1, "bond_lengths_ang": {"O": [1.71, 1.74, 1.75, 1.77], "species C": [1.91]}, "height_over_the_clean_face's_outermost_heavy_atom_ang": -1.5, "binding_energy_eV": {"r²SCAN": 108.68, "HSE06": 108.77, "PBEsol": 108.45}, "shifts": [{"from": "the substrate's own line", "eV": {"r²SCAN": -0.13, "HSE06": -0.09, "PBEsol": -0.12}, "initial-state_part_in_r²SCAN_eV": 0.26, "final-state_part_in_r²SCAN_eV": -0.39}], "in_r²SCAN": {"bader_charge_without_and_with_the_hole_e": [3.18, 3.16], "correction_for_the_hole's_images_already_included_eV": 2.22}}], "agreement_of_the_functionals": {"shifts_whose_sign_they_agree_on": 4, "shifts_whose_sign_they_disagree_on": 0, "other_shifts_within_0.1_eV_of_zero_in_one_or_more": 1, "their_mean_span": "0.11 eV, or 9% of the shifts' mean size"}, "clean_face's_top_atoms'_binding_energies_in_r²SCAN_eV": ["Si bonded to 4 O, 1.1 Å deep: 109.34"], "structure": {"about": "In Å, with z along the outward normal. The atoms with lines are numbered, and the rest of the species and the slab's nearest atoms follow.", "cell_ang": [[12.048, 0.0, 0.0], [-0.184, 12.041, 0.0], [0.0, 0.0, 23.0]], "atoms": ["C1 0.00 0.00 0.00", "N2 -0.02 -1.14 0.71", "C3 -0.60 -2.42 0.29", "C4 0.65 -0.97 1.90", "Si5 -0.74 0.27 -1.74", "C 1.09 0.31 1.92", "N 0.68 0.89 0.74", "C 0.96 2.27 0.37", "H 0.18 -3.06 -0.11", "H -1.06 -2.89 1.16", "H -1.35 -2.24 -0.47", "H 0.75 -1.77 2.62", "H 1.67 0.85 2.65", "H 0.14 2.92 0.68", "H 1.88 2.58 0.87", "H 1.08 2.35 -0.70", "O 0.25 1.25 -2.72", "O -1.49 1.76 -1.24", "O -2.29 -0.55 -1.67", "O 0.18 -1.13 -2.30", "O 2.11 -4.44 -0.84", "O 2.11 -7.02 -0.30", "O -2.10 0.77 -4.20", "H 3.03 -6.83 -0.08", "Si -2.82 2.55 -1.59", "Si 0.31 1.99 -4.14", "Si -3.88 -0.16 -1.88", "Si 1.36 -1.57 -3.31", "O -0.19 -6.19 -1.05", "Si 1.40 -5.90 -1.25", "O -2.56 -5.34 -0.65", "O -2.55 4.07 -0.97", "O -1.91 -1.87 -4.10", "O 2.34 -2.77 -2.74", "O -4.02 1.40 -1.32", "Si -2.87 -0.63 -4.48", "Si 3.27 -3.69 -1.80", "H -3.43 -5.12 -0.98"]}, "run_times": ["the ground state of a slab in VASP, in PBEsol and then r²SCAN and then HSE06, with its answer to a field (110 atoms): 670 s on 16 vCPUs (AMD EPYC).", "a core hole of a slab in VASP, in PBEsol and then r²SCAN and then HSE06, 5 runs (110 atoms): 376 to 628 s each on 16 vCPUs (AMD EPYC, Intel Xeon)."]}